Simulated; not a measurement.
{"formula": "C4H3AgN2O", "space_group": "P2_1/c", "property": "band gap under pressure", "method": {"name": "r²SCAN+rVV10, from cells of slightly less and more volume with the shape and atoms relaxed, at 0 K", "program": "dft", "known_error": "In our tests of r²SCAN on nine mostly stiff crystals without moments, the gap's dE/d ln V was on average 1.0 eV from the measured one and its dE/dP 7 meV per GPa, though a soft crystal's error per GPa can be many times that."}, "notes": ["Its molecules, chains or layers are only weakly bound to one another, so the modulus, and any slope per GPa, is rough.", "The remaining notes are on the crystal's structure and ground state.", "r²SCAN+rVV10 puts Cu's and Ag's filled d levels too high, so such a compound's gap is typically 0.6 to 1.1 eV too narrow, and can close."], "values": {"gap_slope_with_pressure_meV_per_GPa": -112, "gap_slope_with_log_volume_eV": 2.95, "least_direct_gap_slope_with_log_volume_eV": 2.67, "hydrostatic_bulk_modulus_GPa": 26.3}, "structure": {"cell": {"a": 7.391, "b": 5.295, "c": 12.61, "beta": 119.17}, "sites": [["Ag", "4e", 0.1308, 0.238, 0.0452], ["C", "4e", 0.1667, 0.1968, 0.8058], ["C", "4e", 0.2745, 0.6591, 0.4314], ["C", "4e", 0.3331, 0.6129, 0.2609], ["C", "4e", 0.3652, 0.7463, 0.361], ["O", "4e", 0.2679, 0.7156, 0.0138], ["N", "4e", 0.1869, 0.0796, 0.9039], ["N", "4e", 0.2254, 0.1085, 0.7282], ["H", "4e", 0.0955, 0.1185, 0.2873], ["H", "4e", 0.3883, 0.6806, 0.2008], ["H", "4e", 0.4536, 0.5795, 0.8866]], "relaxed_in": "r²SCAN+rVV10", "starting_structure": "a measured one from the Crystallography Open Database"}, "ground_state": {"method": "r²SCAN+rVV10", "program": "dft", "energy_above_hull_meV_per_atom": 249, "band_gap_eV": 2.69, "magnetic_order": "none"}, "notes_on_the_results": {"notes": ["With 2% less and more volume (steps of 0.02 in ln V), and the shape and atoms relaxed, the pressure changes by +0.57 and −0.48 GPa, which is a bulk modulus of 26.3 GPa. Each 1% of volume changes a by 0.59%, b by 0.33% and c by −0.01%, and the angles too.", "The r²SCAN+rVV10 gap changes by −59 meV when squeezed and by +59 meV when stretched, so dE/d ln V is 2.95 eV and dE/dP is −112.2 meV per GPa.", "The least direct gap changes by −55 meV when squeezed and by +52 meV when stretched, so its dE/d ln V is 2.67 eV and its dE/dP is −101.6 meV per GPa.", "The remaining notes are on the crystal's structure and ground state.", "Its volume ends 6% smaller than in the measured structure from which it began. The calculation leaves out thermal and zero-point expansion."]}, "run_times": {"this_property": ["r²SCAN+rVV10 relaxation in a fixed cell, 7 runs (44 atoms, 105 k-points): from 11 s (1 step) to 1.9 min (8 steps) on 16 vCPUs, summing to 6.2 min.", "r²SCAN+rVV10 single point with band energies, 3 runs (44 atoms, 24 k-points, bands at 35 k-points): 7 to 18 s each on 16 vCPUs, summing to 41 s.", "Together these used 1.8 vCPU-hours."]}}